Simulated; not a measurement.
{"formula": "PbSe", "space_group": "Fm-3m", "property": "the optical frequencies, with the atoms that move in each", "method": {"name": "lattice dynamics at Γ, starting from the crystal as relaxed in HSE06", "program": "our DFT code", "run_in": "HSE06", "as_run": ["Our DFT code calculated the vibrations at Γ by perturbation theory in HSE06, for the relaxed crystal."], "in_general": "The harmonic frequencies at the zone centre of the primitive cell are calculated in the ground state's own method and magnetic order, for a metal or an insulator. They leave out the longitudinal shift, anharmonicity and the rest of the zone, so they can't show that a crystal is stable. Against 15 or more crystals' measurements, r²SCAN's and HSE06's highest frequency was typically 2 or 3% off, more if soft. Our DFT code gives the force constants, or VASP the forces on displaced atoms, from which our own scripts take them. The scripts impose the crystal's symmetry and the acoustic sum rule, and find the modes."}, "notes": ["Our DFT code calculated the vibrations at Γ by perturbation theory in HSE06, for the relaxed crystal."], "structure": {"cell": {"a": 6.168}, "sites": [["Pb", "4a", 0, 0, 0], ["Se", "4b", 0.5, 0.5, 0.5]], "relaxed_in": "HSE06", "starting_structure": "a measured one from the Crystallography Open Database"}, "values": {"lowest_optical_vibration_at_Γ_in_cm⁻¹": 29, "highest_vibration_at_Γ_without_the_longitudinal_shift_in_cm⁻¹": 29}, "notes_on_the_results": {"notes": ["Optical vibrations at Γ in cm⁻¹: 29 (×3). Its kinetic energy is 72% Se and 28% Pb. In a polar crystal these are the transverse frequencies.", "Each element's frequency in cm⁻¹, if one of its atoms moved in every primitive cell, all in step, with the other atoms held, as a root mean square over sites and directions: Pb 15 and Se 24. The root mean square of all the frequencies at Γ, with the three acoustic ones as zero, is 20 cm⁻¹."]}, "run_times": {"this_calculation": ["Our DFT code, HSE06 DFPT Γ-point phonons with their ground state (2 atoms, 9×9×9 k-mesh): 53 s on 32 vCPUs (AMD EPYC)."]}}